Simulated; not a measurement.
{"formula": "La4Mg3Zn", "space_group": "P4/mmm", "property": "Bader charges", "method": {"name": "r²SCAN, with Bader's analysis of the density", "program": "our DFT code", "known_error": "In our tests on over 100 crystals, our DFT code's and VASP's mean charges of an element differed by 0.01 e in the median, and by about 0.3 e at most, in perchlorates, where our DFT code's match a calculation with all the electrons."}, "notes": ["Sites are numbered by element in the order of the structure's list, and are given only where an element's atoms differ by 0.05 e or more.", "A Bader charge is not an oxidation state: in a salt it's usually smaller, and in an alloy it also counts how the atoms share the space.", "Our own script averages the atoms' charges, and gives any maximum of the density on a bond between two like atoms of a non-metal or metalloid to those atoms.", "Electrons between the atoms, as in an electride, count as an atom's unless the density has a maximum there."], "structure": {"cell": {"a": 3.892, "c": 15.907}, "sites": [["La", "2g", 0, 0, 0.1278], ["La", "2g", 0, 0, 0.3919], ["Mg", "1c", 0.5, 0.5, 0], ["Mg", "2h", 0.5, 0.5, 0.2569], ["Zn", "1d", 0.5, 0.5, 0.5]], "relaxed_in": "r²SCAN", "starting_structure": "a calculated one from the Alexandria database"}, "values": {"mean_charges_e": {"La": 0.76, "Mg": -0.57, "Zn": -1.32}, "charges_of_unlike_sites_e": {"La1": 0.62, "La2": 0.9, "Mg1": -0.61, "Mg2": -0.55}, "mean_basin_volumes_Å3": {"La": 30.9, "Mg": 29.4, "Zn": 29.2}}, "ground_state": {"method": "r²SCAN", "program": "our DFT code", "energy_above_hull_meV_per_atom": 4, "magnetic_order": "none"}, "run_times": {"this_property": ["Our DFT code, r²SCAN single point with Bader charges (8 atoms, 392 k-points, spin-polarised): 2.2 min on 4 vCPUs (AMD EPYC)."]}}